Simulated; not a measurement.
{"formula": "Sr2Zn3Ga", "space_group": "Fmmm", "property": "optical response and colour of a metal", "method": {"name": "r²SCAN", "program": "dft", "known_error": "In our tests on 21 metals, its reflectance near 633 nm missed the measured one by 4 percentage points in the median, but by 19 to 28 in copper, TiN and AuAl₂, and in an earlier test by 38 in VN."}, "notes": ["The spectrum is that of independent particles, without local fields or spin–orbit coupling. The free electrons' damping isn't calculated, but taken as 0.1 eV. The transitions between bands are smeared by 0.1 eV, and their lifetimes, which would smooth peaks and dips, are left out.", "A reflectance is a flat surface's at normal incidence, and the colour is that of its mirror reflection in daylight. They and ε are means over polarisations. The film is free-standing and has that mean ε, and the sunlight is AM1.5G. The sphere is far smaller than the wavelength, and a value for a range is a mean over photon energy. The dip is the lowest clear local minimum from 390 to 750 nm, and its place is only rough.", "The lowest plasmon is taken as the first energy at which ε₁ rises through zero with an ε₂ under 2, or under 5 if that zero is sharp. The strongest peak of energy loss can lie far higher."], "caution": "The crystal's structure or ground state is in some doubt; see the notes after the results.", "structure": {"cell": {"a": 8.615, "b": 8.977, "c": 15.55}, "sites": [["Sr", "8f", 0.25, 0.25, 0.25], ["Sr", "8g", 0.2408, 0, 0], ["Zn", "8i", 0, 0, 0.1684], ["Zn", "16m", 0, 0.2454, 0.4165], ["Ga", "8i", 0, 0, 0.3352]], "relaxed_in": "r²SCAN", "starting_structure": "a calculated one from the Alexandria database"}, "values": {"unscreened_plasma_energy_of_free_electrons_eV": 4.39, "least_unscreened_plasma_energy_over_polarisations_eV": 3.22, "polarisation_of_plasmon_and_onset": "along b", "lowest_plasmon_eV": 2.95, "interband_onset_eV": null, "width_of_clear_window_above_plasmon_eV": 0.0, "reflectance_percent": {"450 nm": 42, "550 nm": 64, "633 nm": 76, "650 nm": 77}, "permittivity_at_633_nm": {"ε1": -13, "ε2": 7.3}, "dip_in_reflectance": {"wavelength_nm": 420, "reflectance_percent": 26}, "interband_ε2": {"0.5 eV": 93, "0.75 eV": 38, "1 eV": 27, "1.25 eV": 23, "1.5 eV": 18, "2 eV": 6.4, "3 eV": 4.6, "5 eV": 3.6}, "plasmonic_quality_−ε1/ε2_at_633_nm": 1.7, "colour_CIELAB": {"L*": 85, "a*": -1, "b*": 22, "C*": 22}, "sunlight_absorbed_by_an_opaque_piece_percent": 31, "daylight_through_a_10_nm_film_percent": 55, "width_of_hyperbolic_range_eV": 0.0, "absorption_of_a_small_sphere_in_water_um2_per_um3": {"400 to 700 nm": 40, "700 to 1350 nm": 4.7}, "mean_interband_ε2_from_800_to_2500_nm": 34}, "ground_state": {"method": "r²SCAN", "program": "dft", "energy_above_hull_meV_per_atom": 5, "magnetic_order": "none"}, "notes_on_the_results": {"notes": ["The free electrons' plasma energy is 4.39 eV (3.2 along a, 4.9 along b and 4.8 along c). The plasmon is given for light polarised along b, where the crystal conducts best. With the transitions between bands, the lowest plasmon lies at 2.95 eV, where that polarisation's ε₁ rises through zero and ε₂, with the free electrons' part, is 3.6. With such a loss a zero counts only if its width is under a fifth of its energy, and this one's width is 0.57 eV. By axis, the lowest plasmons are: none under 8 eV (a zero at 2.35 eV is too damped) along a, 2.95 eV along b and none under 8 eV (a zero at 2.92 eV is too damped) along c.", "Up to 8 eV, the mean ε₂ of the transitions between bands has a local peak of 8.0 at 3.4 eV. For light polarised along b, the ε₂ of the transitions between bands is already over 1 at 0.3 eV, the lowest energy that is looked at, so no onset is given. It is over 1 at the plasmon, so no clear window, in which it would stay under 1, opens there.", "At 633 nm, by axis, ε is −5.0 + 3.0i along a, −16 + 8.9i along b and −16 + 9.9i along c. Depending on the polarisation, it reflects 68% along a, 80% along b and 79% along c, a contrast of 12 points.", "Between 0.5 and 5 eV, a small sphere of it in water absorbs with its most prominent peak at 2.69 eV, where its cross-section for each volume is 89 μm² per μm³ and ε is −3.4 + 2.4i for the polarisation that absorbs most. By 5 eV that cross-section has risen further, to 111. The sphere's plasmon needs ε₁ near −3.5 and a small ε₂.", "From 4.08 eV to 5.78 eV, ε₁ is negative for one polarisation and positive for another, and that is the widest of several such stretches. But to count as hyperbolic it has to be larger in size than ε₂ in both, and no such range is 0.05 eV wide. Within that stretch it comes nearest at 5.28 eV, where ε is 2.0 + 4.3i along a, −1.9 + 3.0i along b and −1.9 + 3.2i along c.", "The remaining notes are on the crystal's structure and ground state.", "Another structure of this formula, one built by analogy with a form of Ca₂Zn₃Ga, in space group Cm, lies 5 meV per atom below the crystal."]}, "run_times": {"this_property": ["r²SCAN single point with independent-particle optics (12 atoms, 200 k-points, 100-point k-mesh for the optics, 174 bands, k·p interpolation between the k-points): 2.3 min on 4 vCPUs (AMD EPYC)."]}}